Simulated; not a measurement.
{"material": "amorphous Ta₄₃Y₃₅Hf₂₂ oxide", "family": "amorphous high-κ oxides", "design": {"base": "Ta", "second": "Hf", "second_percent": 22, "third": "Y", "third_percent": 35, "fourth": null, "fourth_percent": 0, "nitrogen": 0}, "nominal_atomic_percent": {"Hf": 7.24, "O": 67.11, "Ta": 14.14, "Y": 11.51}, "method": "One cell of this glass, which learned potentials quenched from the melt and DFT then relaxed. One cell's values scatter about the glass's. Springs kept the hot anions from pairing. So fast a quench leaves more disorder than a real glass has, and the composition may really crystallise or unmix. VASP then calculated the cells in r²SCAN+rVV10 at one k-point, without spin. A cell counts as relaxed if no force is over 0.15 eV/Å. A learned potential proposes how the ions follow a strain or a field, and directions in which it slides are pinned. That can leave one cell's modulus a fifth too high. The moduli are Voigt's averages, an upper bound. Neighbours are counted within 1.32 times the cation's usual distance to its three nearest anions, and their means are over the cations. The mean bond length averages each kind of bond's median. The formation energy is from the elements' crystals and molecules, whose runs had their own cutoff and k-meshes, with no correction. The electrons' responses are plain r²SCAN's. The spectrum is of independent electrons on a finer mesh, with the empty bands raised by HSE06's shift. Tauc's line is fitted where α is 30,000 to 200,000 per cm, and no gap is given where it ends well below the cells' lowest transitions. The index is at 633 nm, from ε∞ in a finite field, with that spectrum's dispersion.", "check_against_measurements": {"summary": "Against measurements on dense films and bulk glasses of oxides and oxynitrides, this method's mean error, and its root-mean-square error in a change, were: density 1% low and 5% (45 cases); Young's modulus 18% low and 21% (29 cases); index 1% high and 3% (34 cases); dielectric constant κ 3% low and 37% (76 cases); Tauc gap 13% low and 23% (31 cases, and 1 with no value). Over amorphous materials of all sorts, they were 1% high and 2% for 50 bond lengths, and 1% high and 13% for 53 coordination numbers. No formation energy or thermal conductivity was compared.", "properties": {"density": {"bar": "met", "least_change_taken_as_resolved": "12%"}, "Young's modulus": {"bar": "missed, with an error in a change of 21% (23% among films), against a bar of 11% and 64% for predicting no change", "least_change_taken_as_resolved": "26%"}, "refractive index": {"bar": "missed, with an error in a change of 4.1% among films, against a bar of 3.5% and 19% for predicting no change", "least_change_taken_as_resolved": "7%"}, "dielectric constant κ": {"bar": "missed, with an error in a change of 37% (45% among films), against a bar of 15% and 90% for predicting no change", "least_change_taken_as_resolved": "57%"}, "Tauc gap": {"bar": "missed, with an error in a change of 23%, against a bar of 9% and 39% for predicting no change", "least_change_taken_as_resolved": "26%"}, "mean bond length": {"bar": "missed, with an error in a change of 2.7% among films, against a bar of 2% and 22% for predicting no change", "least_change_taken_as_resolved": "4%"}, "mean coordination number": {"bar": "missed, with an error in a change of 13% (15% among films), against a bar of 10% and 69% for predicting no change", "least_change_taken_as_resolved": "17%"}}}, "atoms_in_the_cell": {"Hf": 7, "O": 68, "Ta": 15, "Y": 11}, "density_g_per_cm3": 7.329, "youngs_modulus_gpa": 103.547, "mean_coordination": 6.242, "mean_bond_length_angstrom": 2.132, "formation_energy_ev_per_atom": -3.447, "bulk_modulus_gpa": 73.263, "shear_modulus_gpa": 40.946, "failures": [], "structure_from_the_learned_potential": {"cubic_cell_side_angstrom": 11.142, "positions_angstrom": {"Hf": [[8.305, 6.959, 6.12], [4.111, 3.526, 1.036], [1.471, 0.706, 7.655], [6.621, 1.835, 4.26], [7.542, 10.533, 9.565], [8.751, 1.869, 7.036], [1.25, 8.916, 2.965]], "O": [[5.571, 4.829, 1.296], [0.327, 10.063, 7.839], [3.92, 4.177, 7.563], [8.942, 7.285, 0.438], [2.212, 0.562, 5.706], [1.529, 8.913, 5.027], [2.253, 4.101, 1.496], [3.106, 1.793, 3.489], [2.904, 5.988, 5.21], [6.792, 2.349, 7.542], [6.509, 9.37, 10.876], [10.394, 2.318, 1.202], [1.162, 4.861, 9.018], [6.393, 9.168, 8.377], [10.853, 1.579, 6.792], [7.721, 1.178, 10.563], [8.446, 9.907, 3.394], [7.942, 3.495, 1.016], [9.032, 4.835, 10.349], [11.075, 4.896, 6.438], [4.652, 6.695, 3.185], [2.391, 0.965, 1.112], [3.585, 3.254, 10.229], [10.868, 8.528, 1.629], [0.485, 8.404, 10.119], [8.096, 5.469, 7.392], [1.733, 2.99, 6.787], [0.098, 10.674, 3.089], [2.137, 10.71, 9.418], [9.243, 3.265, 5.739], [5.473, 5.019, 5.253], [4.403, 8.636, 5.072], [8.26, 1.242, 2.838], [10.073, 7.564, 7.255], [4.877, 1.675, 1.072], [7.47, 6.108, 2.497], [1.345, 3.777, 4.258], [0.754, 6.977, 3.463], [5.664, 0.388, 3.269], [9.621, 6.818, 4.743], [7.178, 3.612, 3.555], [5.165, 2.205, 5.575], [1.452, 2.021, 9.204], [8.108, 8.962, 6.346], [3.631, 8.312, 9.578], [10.068, 4.572, 2.776], [1.626, 7.465, 7.648], [10.123, 10.381, 5.615], [5.232, 7.334, 0.451], [6.397, 6.503, 9.467], [6.594, 7.25, 5.059], [2.686, 7.863, 1.947], [8.678, 11.14, 7.936], [5.642, 0.374, 9.066], [6.55, 3.826, 9.859], [9.086, 9.043, 9.239], [4.937, 6.839, 7.364], [6.104, 8.972, 2.718], [7.861, 0.781, 5.381], [4.297, 10.106, 1.042], [4.284, 4.062, 3.189], [5.109, 10.8, 6.134], [8.963, 10.26, 0.322], [9.291, 2.93, 8.704], [2.857, 9.725, 7.295], [10.512, 2.005, 3.918], [3.008, 10.149, 3.354], [3.567, 1.473, 7.925]], "Ta": [[9.71, 0.049, 4.003], [3.023, 10.036, 5.501], [5.991, 5.172, 3.24], [9.702, 9.481, 7.383], [5.286, 1.107, 7.325], [5.536, 8.15, 9.628], [1.914, 8.8, 8.866], [2.399, 3.592, 8.644], [4.582, 8.353, 1.815], [0.047, 3.194, 5.619], [8.138, 3.024, 10.262], [4.656, 6.799, 5.573], [3.791, 0.518, 2.351], [9.179, 2.997, 2.362], [9.976, 8.726, 11.079]], "Y": [[6.561, 9.528, 4.858], [7.191, 10.645, 1.653], [1.148, 2.371, 2.402], [9.704, 6.693, 2.638], [3.585, 0.871, 10.258], [10.104, 5.137, 8.505], [7.258, 5.782, 0.228], [6.02, 4.828, 7.924], [3.434, 3.539, 5.331], [0.663, 6.873, 5.765], [2.512, 5.741, 2.96]]}}, "structure_relaxed_by_dft": {"cubic_cell_side_angstrom": 11.096, "positions_angstrom": {"Hf": [[8.268, 6.905, 6.092], [4.113, 3.491, 1.075], [1.474, 0.672, 7.629], [6.616, 1.829, 4.253], [7.494, 10.464, 9.534], [8.735, 1.847, 7.018], [1.251, 8.898, 2.945]], "O": [[5.557, 4.809, 1.318], [0.29, 10.026, 7.849], [3.928, 4.146, 7.546], [8.904, 7.226, 0.426], [2.192, 0.619, 5.648], [1.528, 8.895, 5.0], [2.242, 4.1, 1.479], [3.108, 1.832, 3.461], [2.878, 5.971, 5.205], [6.772, 2.355, 7.495], [6.433, 9.279, 10.79], [10.285, 2.342, 1.154], [1.176, 4.854, 9.008], [6.373, 9.138, 8.292], [10.813, 1.554, 6.74], [7.647, 1.143, 10.592], [8.408, 9.864, 3.36], [7.863, 3.504, 1.057], [9.059, 4.78, 10.355], [11.002, 4.874, 6.426], [4.625, 6.711, 3.148], [2.418, 1.032, 1.092], [3.597, 3.222, 10.215], [10.825, 8.516, 1.618], [0.472, 8.311, 10.069], [8.084, 5.393, 7.342], [1.712, 3.018, 6.766], [0.107, 10.657, 3.063], [2.122, 10.658, 9.434], [9.183, 3.227, 5.682], [5.418, 5.002, 5.274], [4.376, 8.595, 5.102], [8.21, 1.248, 2.849], [10.012, 7.492, 7.25], [4.94, 1.659, 1.106], [7.452, 6.107, 2.497], [1.327, 3.778, 4.221], [0.753, 6.963, 3.434], [5.64, 0.358, 3.3], [9.587, 6.811, 4.718], [7.146, 3.627, 3.572], [5.154, 2.207, 5.55], [1.43, 2.0, 9.157], [8.057, 8.909, 6.298], [3.602, 8.274, 9.524], [10.047, 4.572, 2.792], [1.649, 7.47, 7.563], [10.091, 10.296, 5.585], [5.175, 7.231, 0.354], [6.482, 6.432, 9.38], [6.543, 7.177, 5.03], [2.677, 7.866, 1.906], [8.64, 11.08, 7.915], [5.635, 0.375, 9.016], [6.591, 3.77, 9.838], [9.022, 8.967, 9.2], [4.912, 6.855, 7.434], [6.075, 8.926, 2.662], [7.834, 0.744, 5.375], [4.268, 10.088, 1.015], [4.252, 4.09, 3.2], [5.059, 10.767, 6.087], [8.887, 10.198, 0.311], [9.278, 2.895, 8.681], [2.761, 9.8, 7.271], [10.457, 1.998, 3.882], [2.998, 10.134, 3.35], [3.549, 1.482, 7.916]], "Ta": [[9.664, 0.05, 3.99], [3.013, 10.044, 5.46], [5.963, 5.206, 3.259], [9.641, 9.42, 7.35], [5.261, 1.112, 7.286], [5.51, 8.034, 9.476], [1.887, 8.773, 8.835], [2.402, 3.566, 8.631], [4.577, 8.296, 1.72], [0.047, 3.186, 5.59], [8.179, 2.966, 10.279], [4.61, 6.774, 5.63], [3.799, 0.529, 2.348], [9.115, 3.018, 2.391], [9.921, 8.674, 11.023]], "Y": [[6.528, 9.489, 4.801], [7.132, 10.636, 1.607], [1.119, 2.386, 2.338], [9.679, 6.692, 2.613], [3.613, 0.833, 10.23], [10.084, 5.161, 8.502], [7.241, 5.72, 0.22], [6.048, 4.726, 7.897], [3.414, 3.525, 5.304], [0.66, 6.843, 5.726], [2.498, 5.729, 2.93]]}}, "run_times": ["melt and quench on the learned potential PET-MAD-S 1.6 (with VASP's single points, to correct its pressure), 6 runs (100 to 103 atoms): 3,856 to 8,103 s each on 4 vCPUs (AMD EPYC, Intel Xeon).", "r²SCAN+rVV10 relaxation in VASP, 6 runs (100 to 103 atoms): 503 to 2,068 s each on 16 vCPUs (AMD EPYC, Intel Xeon).", "r²SCAN response to a field in VASP, 4 runs (100 to 103 atoms): 1,007 to 2,556 s each on 16 vCPUs (AMD EPYC, Intel Xeon).", "r²SCAN+rVV10 force constants in VASP, 4 runs (100 to 103 atoms): 509 to 811 s each on 16 vCPUs (AMD EPYC, Intel Xeon).", "r²SCAN+rVV10 elastic constants in VASP, 6 runs (100 to 103 atoms): 824 to 1,375 s each on 16 vCPUs (AMD EPYC, Intel Xeon).", "HSE06 levels in VASP, 4 runs (100 to 103 atoms): 391 to 502 s each on 16 vCPUs (AMD EPYC, Intel Xeon).", "r²SCAN optical spectrum in VASP, 4 runs (100 to 103 atoms): 721 to 1,151 s each on 16 vCPUs (AMD EPYC, Intel Xeon)."]}